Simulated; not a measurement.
{"conductor": "Cu (fcc)", "boundary": "Σ9 (221)[1-10] symmetric tilt boundary", "disorientation_deg": 38.9, "guest": "P", "series": ["The resistance that guests add to the Σ9 (221)[1-10] symmetric tilt boundary of Cu (fcc)", "The resistance that P adds to conductors' grain boundaries"], "method": "Landauer transmission at zero bias between two semi-infinite perfect crystals, from plane-wave PAW DFT in our DFT code, in r²SCAN, PBEsol and LAK (the meta-GGA of Lebeda, Aschebrock and Kümmel), all on one structure. The junction's potential comes from a slab of 80 atoms, with about 15 Å or more of each crystal, k-points that span 38 Å or more, a Gaussian smearing of 0.1 eV and no search for lower electronic states. Each crystal's potential comes from a bulk run of its own. The plane waves fade out smoothly around 450 eV in r²SCAN, 360 eV in PBEsol and 570 eV in LAK. The conductance per area, G, is averaged over the electrons' energies at 300 K, with the atoms at rest, and is summed over 1,089 inequivalent k-points in r²SCAN, which the program refined. With G₁ and G₂ the perfect crystals' ballistic conductances, the specific resistance is 1/G − (1/G₁ + 1/G₂)/2, a formula that takes the arriving electrons' directions to be randomised. 1 fΩ m² is 10⁻¹⁵ Ω m². Those sizes and methods are of the cell with 5.21 guests per nm². The clean boundary has the same cutoffs, in its own repeat.", "structure_found_by": "The clean boundary is flat, ordered and at 0 K. 1,177 trials on interatomic potentials, ranked by the learned potential PET-MAD, proposed its forms. r²SCAN relaxed the best in a periodic bicrystal, whose boundaries are about 12 Å apart, and this is the lowest that ended soundly, or the simplest that ties with it. It was then set between two perfect crystals at r²SCAN's lattice, which were held at the offset of that bicrystal's grains, and r²SCAN relaxed the 18 Å between them again, in a slab with about 7 Å or more of each. At 1.3 guests per nm², a learned potential proposed the guest's sites, r²SCAN relaxed 7 of them, and the lowest sound one was taken. Each denser cell starts from that site in a smaller repeat, with no new search, so it needn't be the lowest form at its coverage, and whether it would form wasn't calculated. Every cell was relaxed as a bicrystal with guests at one of its two boundaries, whose grains could part and slide, and then between perfect crystals as the clean one was. The guests are an ordered array, and not a random one. The dilute guest had no moment over 0.1 μB, so no cell has spin.", "tests": "On 15 ordered grain boundaries in 11 conductors, 25 Å of each crystal in the slab changed the resistance by at most 0.5%. Relaxing a region about 10 Å thicker around each of those boundaries changed its resistance by at most 2%. As a second code, SIESTA with TBtrans repeated 200 of our smaller ordered boundaries in PBEsol, on the same structures and by the same formula. Of those, 95 had a guest, and 183 were drawn at random. It gave no result on 2 more. Our DFT code's whole resistance differed from SIESTA's by a median 1.3%, and by at most 20%. In seven null tests, in which the guest was the host's own atom in a shaken supercell, the resistance came within 1.5% of the clean boundary's, and our margin for a real change is twice that. Without the refined run, what the guests add in the main method moved by a median 0.2% of the clean boundary's resistance, and by at most 3%, in 51 cells of 19 cases. A null test at copper's coherent twin was then 3.6% off, so without that run the margin is 7% at a boundary that reflects under a tenth.", "lab_check": "We found no usable measurement of what a known amount of an impurity adds to a boundary's resistance. On elemental metals' clean boundaries this method missed its lab check, as in earlier studies, since real polycrystals resisted up to several times as much.", "the_dilute_site": {"about": "In r²SCAN, PBEsol and RPBE, on r²SCAN's structures, scaled to each method's lattice, at a fixed length and at 0 K. A negative energy favours the boundary over the guest's lowest site in the bulk. In 20 tests, twice the area moved such an energy by about 0.04 eV on average (3 to 6% of the mean size), and by 0.2 eV at most. The lab check above isn't of these energies.", "sort": "in place of Cu", "distance_from_the_boundary's_plane_A": 0.55, "segregation_energy_eV": {"r²SCAN": -0.61, "PBEsol": -0.58, "RPBE": -0.51}}, "by_coverage": [{"guests_per_nm2": 1.3, "guests'_spacing_along_their_rows_and_between_those_A": [9.1, 8.4], "doubts": ["Some of these results are doubtful; see the notes after them."], "results": {"r²SCAN": {"specific_resistance_fOhm_m2": 0.328, "conductance_per_fOhm_m2": 0.8298, "perfect_crystal's_ballistic_conductance_per_fOhm_m2": 1.14, "percent_of_channels_reflected": 27.2, "program's_estimate_of_the_k_sum's_error_in_the_conductance_percent": 0.6}, "PBEsol": {"specific_resistance_fOhm_m2": 0.316, "conductance_per_fOhm_m2": 0.838, "perfect_crystal's_ballistic_conductance_per_fOhm_m2": 1.14, "percent_of_channels_reflected": 26.5, "program's_estimate_of_the_k_sum's_error_in_the_conductance_percent": 0.6}, "LAK": {"specific_resistance_fOhm_m2": 0.342, "conductance_per_fOhm_m2": 0.8188, "perfect_crystal's_ballistic_conductance_per_fOhm_m2": 1.14, "percent_of_channels_reflected": 28.0, "program's_estimate_of_the_k_sum's_error_in_the_conductance_percent": 0.7}}, "clean_boundary's_specific_resistance_fOhm_m2": {"r²SCAN": 0.25, "PBEsol": 0.247, "LAK": 0.255}, "added_resistance_fOhm_m2": {"r²SCAN": 0.078, "PBEsol": 0.07, "LAK": 0.088}, "added_as_percent_of_the_clean": {"r²SCAN": 31, "PBEsol": 28, "LAK": 34}, "agreement": "All 3 methods with a value have it raise the resistance, by 28% to 34%.", "in_r²SCAN": {"guest's_neighbours_within_1.25_times_its_shortest_bonds_A": {"Cu": [2.3, 2.36, 2.36, 2.39, 2.47, 2.47, 2.47, 2.47, 2.56, 2.56]}, "widening_over_the_clean_boundary_A": -0.02, "grains'_slide_from_the_start_A": 0.04, "largest_change_in_a_distance_under_3.5_A_from_the_start_A": 0.03, "guest's_Bader_charge_e": -0.61}, "notes_on_the_results": {"doubts": ["In r²SCAN and PBEsol and LAK this cell or the clean one lacks the second, refined self-consistent run, so their difference is less sure."]}}, {"guests_per_nm2": 2.61, "guests'_spacing_along_their_rows_and_between_those_A": [5.1, 7.6], "doubts": ["Some of these results are doubtful; see the notes after them."], "results": {"r²SCAN": {"specific_resistance_fOhm_m2": 0.408, "conductance_per_fOhm_m2": 0.7775, "perfect_crystal's_ballistic_conductance_per_fOhm_m2": 1.14, "percent_of_channels_reflected": 31.7, "program's_estimate_of_the_k_sum's_error_in_the_conductance_percent": 0.4}, "PBEsol": {"specific_resistance_fOhm_m2": 0.387, "conductance_per_fOhm_m2": 0.7904, "perfect_crystal's_ballistic_conductance_per_fOhm_m2": 1.14, "percent_of_channels_reflected": 30.6, "program's_estimate_of_the_k_sum's_error_in_the_conductance_percent": 0.5}, "LAK": {"specific_resistance_fOhm_m2": 0.433, "conductance_per_fOhm_m2": 0.7621, "perfect_crystal's_ballistic_conductance_per_fOhm_m2": 1.14, "percent_of_channels_reflected": 33.0, "program's_estimate_of_the_k_sum's_error_in_the_conductance_percent": 0.4}}, "clean_boundary's_specific_resistance_fOhm_m2": {"r²SCAN": 0.25, "PBEsol": 0.247, "LAK": 0.255}, "added_resistance_fOhm_m2": {"r²SCAN": 0.158, "PBEsol": 0.141, "LAK": 0.178}, "added_as_percent_of_the_clean": {"r²SCAN": 63, "PBEsol": 57, "LAK": 70}, "agreement": "All 3 methods with a value have it raise the resistance, by 57% to 70%.", "in_r²SCAN": {"guest's_neighbours_within_1.25_times_its_shortest_bonds_A": {"Cu": [2.29, 2.36, 2.36, 2.39, 2.46, 2.46, 2.48, 2.48, 2.53, 2.53]}, "widening_over_the_clean_boundary_A": -0.04, "grains'_slide_from_the_start_A": 0.08, "largest_change_in_a_distance_under_3.5_A_from_the_start_A": 0.13, "guest's_Bader_charge_e": -0.59}, "notes_on_the_results": {"doubts": ["In r²SCAN and PBEsol and LAK this cell or the clean one lacks the second, refined self-consistent run, so their difference is less sure."]}}, {"guests_per_nm2": 5.21, "guests'_spacing_along_their_rows_and_between_those_A": [2.5, 7.6], "doubts": ["Some of these results are doubtful; see the notes after them."], "results": {"r²SCAN": {"specific_resistance_fOhm_m2": 0.55, "conductance_per_fOhm_m2": 0.6996, "perfect_crystal's_ballistic_conductance_per_fOhm_m2": 1.14, "percent_of_channels_reflected": 38.5, "program's_estimate_of_the_k_sum's_error_in_the_conductance_percent": 0.4}, "PBEsol": {"specific_resistance_fOhm_m2": 0.51, "conductance_per_fOhm_m2": 0.7205, "perfect_crystal's_ballistic_conductance_per_fOhm_m2": 1.14, "percent_of_channels_reflected": 36.7, "program's_estimate_of_the_k_sum's_error_in_the_conductance_percent": 0.4}, "LAK": {"specific_resistance_fOhm_m2": 0.594, "conductance_per_fOhm_m2": 0.6783, "perfect_crystal's_ballistic_conductance_per_fOhm_m2": 1.14, "percent_of_channels_reflected": 40.3, "program's_estimate_of_the_k_sum's_error_in_the_conductance_percent": 0.4}}, "clean_boundary's_specific_resistance_fOhm_m2": {"r²SCAN": 0.25, "PBEsol": 0.247, "LAK": 0.255}, "added_resistance_fOhm_m2": {"r²SCAN": 0.301, "PBEsol": 0.263, "LAK": 0.34}, "added_as_percent_of_the_clean": {"r²SCAN": 120, "PBEsol": 107, "LAK": 133}, "agreement": "All 3 methods with a value have it raise the resistance, by 107% to 133%.", "in_r²SCAN": {"guest's_neighbours_within_1.25_times_its_shortest_bonds_A": {"Cu": [2.29, 2.36, 2.36, 2.39, 2.44, 2.44, 2.48, 2.48], "P": [2.53, 2.53]}, "widening_over_the_clean_boundary_A": -0.05, "grains'_slide_from_the_start_A": 0.21, "largest_change_in_a_distance_under_3.5_A_from_the_start_A": 0.26, "guest's_Bader_charge_e": -0.48}, "notes_on_the_results": {"doubts": ["In r²SCAN and PBEsol and LAK this cell or the clean one lacks the second, refined self-consistent run, so their difference is less sure."]}}], "the_boundary": {"about": "In r²SCAN, for the clean boundary in the periodic bicrystal. A bond joins atoms within 3.05 Å. An atom is disturbed if its neighbours lie, as a root mean square, over a tenth of the shortest bond from their places in either grain.", "lattice_constants_A": [3.576, 3.576, 3.576], "energy_J_m2": 0.876, "excess_volume_A3_per_A2": 0.25, "repeat's_area_A2": 19.2, "the_boundary's_plane_is": "a glide plane", "disturbed_atoms_per_nm2": 41.7, "net_bonds_missing_per_nm2": 31.3, "shortest_distances_A": {"bicrystal": {"Cu–Cu": 2.36}, "bulk": {"Cu–Cu": 2.53}}}, "structure_at_5.21_guests_per_nm2": {"guest's_place_among_the_atoms_between_counted_from_0": 14, "repeat_in_the_plane_A": [[2.5284, 0.0, 0.0], [0.0, 7.5851, 0.0]], "lower_crystal": {"fills_the_heights_below_A": 3.104, "vectors_A": [[-2.5284, 0.0, 0.0], [0.0, -7.5851, 0.0], [1.2642, 2.107, 0.5959]], "atoms_A": [["Cu", 0.005, 6.735, 6.382]]}, "atoms_between_A": [["Cu", 1.269, 3.789, 3.401], ["Cu", 0.005, 5.897, 3.999], ["Cu", 1.269, 0.412, 4.601], ["Cu", 0.005, 2.526, 5.18], ["Cu", 1.269, 4.636, 5.785], ["Cu", 0.005, 6.723, 6.397], ["Cu", 1.269, 1.264, 6.966], ["Cu", 0.005, 3.385, 7.559], ["Cu", 1.269, 5.456, 8.212], ["Cu", 0.005, 0.001, 8.75], ["Cu", 1.269, 2.115, 9.296], ["Cu", 0.005, 4.248, 10.071], ["Cu", 1.269, 6.37, 10.545], ["Cu", 0.005, 0.865, 11.189], ["P", 1.269, 2.812, 11.587], ["Cu", 0.005, 6.543, 12.664], ["Cu", 1.269, 4.478, 13.152], ["Cu", 0.005, 2.281, 13.658], ["Cu", 1.269, 0.226, 14.365], ["Cu", 0.005, 5.688, 14.969], ["Cu", 1.269, 3.562, 15.501], ["Cu", 0.005, 1.478, 16.106], ["Cu", 1.27, 6.952, 16.743], ["Cu", 0.005, 4.828, 17.313], ["Cu", 1.27, 2.729, 17.903], ["Cu", 0.005, 0.632, 18.507], ["Cu", 1.27, 6.099, 19.106], ["Cu", 0.005, 3.991, 19.698], ["Cu", 1.27, 1.889, 20.297], ["Cu", 0.006, 7.367, 20.888]], "upper_crystal": {"fills_the_heights_above_A": 21.189, "vectors_A": [[2.5284, 0.0, 0.0], [0.0, 7.5851, 0.0], [-1.2642, -2.107, 0.5959]], "atoms_A": [["Cu", 0.006, 0.622, 18.507]]}}, "run_times": ["r²SCAN relaxation between two leads, in our DFT code (54 atoms): 12 s on one H200.", "r²SCAN relaxation of a bicrystal and its third vector, in our DFT code, 2 runs (80 to 160 atoms): 51 to 136 s each on 32 vCPUs (AMD EPYC).", "r²SCAN relaxation of a bicrystal and its third vector, in our DFT code, 2 runs (80 to 160 atoms): 10 s each on one H200.", "r²SCAN relaxation between two leads, in our DFT code, 3 runs (54 to 216 atoms): 77 to 308 s each on 32 vCPUs (AMD EPYC).", "r²SCAN transmission in our DFT code, 2 runs (160 to 320 atoms): 139 to 284 s each on one H100.", "PBEsol transmission in our DFT code, 2 runs (160 to 320 atoms): 128 to 283 s each on one H100.", "LAK transmission in our DFT code, 2 runs (160 to 320 atoms): 162 to 409 s each on one H100.", "r²SCAN transmission in our DFT code, 2 runs (80 atoms): 237 to 1,422 s each on 32 vCPUs (AMD EPYC, Intel Xeon).", "PBEsol transmission in our DFT code, 2 runs (80 atoms): 201 to 428 s each on 32 vCPUs (AMD EPYC).", "LAK transmission in our DFT code, 2 runs (80 atoms): 809 to 1,629 s each on 32 vCPUs (Intel Xeon).", "r²SCAN relaxation of a bicrystal and its third vector, in our DFT code, 2 runs (40 atoms): 14 to 58 s each on 16 vCPUs (AMD EPYC)."]}